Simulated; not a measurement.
{"formula": "Cd(HF)(AsF6)2", "space_group": "P2_1/c", "property": "point defect", "of": {"defect": "H vacancy"}, "method": {"name": "r²SCAN supercell at one k-point, searched from several starting structures in PBEsol, corrected for its size, and set against HSE06's band edges", "program": "VASP 6.6.1, with our DFT code for the band edges and the permittivity, and pydefect 0.10.1 for the correction"}, "notes": ["The remaining notes are on the crystal's structure and ground state.", "The gap of a halide in r²SCAN is typically 25 to 35% too narrow, by our tests."], "caution": "Some of these results are doubtful; see the notes after them.", "values": {"host_band_gap_eV": 6.99, "stable_charges": [1, 0, -1], "transition_levels": [{"charges": "+1/0", "above_valence_band_eV": 0.05, "below_conduction_band_eV": 6.94}, {"charges": "0/-1", "above_valence_band_eV": 3.4, "below_conduction_band_eV": 3.59}], "formation_energy_with_fermi_level_at_valence_band_top_eV": {"+1": 1.57, "0": 1.62, "-1": 5.02}, "formation_energy_with_fermi_level_in_mid_gap_eV": 1.52, "growth_for_these_energies": {"favours_the_defect": "most", "chemical_potentials_from_elements_at_0_K_eV": {"H": -2.32}, "in_equilibrium_with": ["F₂ gas at 1000 K and 1 bar", "solid Cd(AsF₆)₂ (structure by analogy)"]}, "opposite_growth": {"chemical_potentials_from_elements_at_0_K_eV": {"H": -0.96}, "in_equilibrium_with": ["solid HF from our own calculations", "solid AsF₃ from the Materials Project", "solid Cd(HF₂)₂ from OQMD"], "adds_to_formation_energy_eV": 1.35}, "unpaired_electrons": {"+1": 0, "0": 1, "-1": 0}, "capture_of_a_carrier": {"charge_before": 0, "captures": "electron", "zero_phonon_line_eV": 3.59, "relaxation_energy_eV": 2.24, "mean_phonon_energy_meV": 51, "huang_rhys_factor": 44.0, "classical_barrier_to_nonradiative_capture_eV": 0.2, "emission_peak_if_radiative_eV": 1.35, "emission_width_at_300_K_eV": 0.92}}, "structure": {"cell": {"a": 9.411, "b": 9.345, "c": 10.562, "beta": 104.02}, "sites": [["Cd", "4e", 0.2571, 0.1718, 0.0111], ["As", "4e", 0.0036, 0.6252, 0.2986], ["As", "4e", 0.4919, 0.6667, 0.6766], ["H", "4e", 0.1876, 0.036, 0.5941], ["F", "4e", 0.0476, 0.2249, 0.0756], ["F", "4e", 0.0487, 0.5252, 0.176], ["F", "4e", 0.1054, 0.2588, 0.8166], ["F", "4e", 0.1063, 0.5118, 0.4203], ["F", "4e", 0.1485, 0.0214, 0.2054], ["F", "4e", 0.1502, 0.7341, 0.3126], ["F", "4e", 0.2402, 0.0773, 0.5381], ["F", "4e", 0.3452, 0.723, 0.1569], ["F", "4e", 0.3497, 0.0654, 0.8178], ["F", "4e", 0.3896, 0.5407, 0.5676], ["F", "4e", 0.3954, 0.2069, 0.2201], ["F", "4e", 0.4582, 0.5799, 0.807], ["F", "4e", 0.4621, 0.253, 0.9587]], "relaxed_in": "r²SCAN", "starting_structure": "a measured one from the Crystallography Open Database"}, "ground_state": {"method": "r²SCAN", "program": "our DFT code", "energy_above_hull_meV_per_atom": 0, "magnetic_order": "none"}, "notes_on_the_results": {"notes": ["Charges from +1 to −1 were calculated, in a supercell of 68 atoms whose images lie 9.3 Å apart. There, at one mean-value k-point, away from Γ, VASP relaxed six defect structures with PBEsol, and then, with r²SCAN, the best at each charge that the defect held. A relaxation stops, often at its first step in the second functional, once it is predicted to gain under 4 meV more in the first or 8 meV in the second, and that gain is counted. One that runs out of steps may have up to 50 meV left. The size correction (after Kumagai and Oba) uses a static permittivity taken as 4.4 to 8.2 by axis. In our DFT code's perturbation theory with r²SCAN a polar vibration is too near zero in frequency to fix the permittivity, and that vibration is taken as real and very soft.", "Aligned by the mean electrostatic potential, HSE06's valence-band top lies 1.16 eV below r²SCAN's, and its conduction-band bottom 0.47 eV above r²SCAN's, whose gap is 5.35 eV with the supercell's settings. Unless it is said below, a deep level stays put while those edges move, so its depth changes by that edge's shift.", "At a charge of −1, its nearest F (at first 0.94 Å away) moves about 0.4 Å outwards. At a charge of 0, with one unpaired electron and 78% of the atoms' spin on one F, its nearest F (at first 0.94 Å away) moves about 0.35 Å outwards. At a charge of +1, its nearest F (at first 0.94 Å away) moves about 0.35 Å outwards.", "At a charge of 0 the defect can capture an electron from the conduction-band bottom, which frees 3.59 eV. The atoms then move, by 7.1 amu^½ Å in mass-weighted distance, and give 2.24 eV to phonons, so the emission peaks at 1.35 eV. Of that relaxation, 0.60 eV is the correction for the cell's size, mostly for the ions' polarisation beyond it. The motion and its forces are only those within the cell. By the forces that set off that motion, the phonons' mean energy is 51 meV, and so the Huang–Rhys factor is 44. That makes the band 0.80 eV wide at half its height in the cold, and 0.92 eV at 300 K. The two states' parabolas cross 0.20 eV up, which is the classical barrier to capture without light. Any error in HSE06's gap passes into these energies. Stiff modes rule the phonons' mean energy, so the Huang–Rhys factor is a lower bound. The electron is taken from its band's edge, though by this method it first traps itself in this crystal, by 1.56 eV, which would lower the zero-phonon line by as much. In our tests in GaN, this method's emission peaks were 0.15 to 0.9 eV too low.", "F₂ and H₂ are taken as no richer than at 1000 K and 1 bar, and all else is at 0 K. With the Fermi level less than 1.97 eV below the conduction-band bottom its energy is below zero, so it would form until it had pushed the Fermi level back.", "The level (+1/0) lies inside r²SCAN's own valence band, and would leave the gap if it moved with that edge to HSE06's. The level (+1/0) lies so near the valence-band top that the charge +1 may not be stable. By this method, the last hole at a charge of +1 is bound hardly more deeply, if at all, than one that traps itself in the perfect crystal, which gains 2.25 eV with its self-interaction avoided. So it may belong or pass to the host, and that charge may not be stable. HSE06 often makes so wide a gap too narrow, by a few tenths of an eV or, in the widest, by over 2 eV, so levels may lie further from one edge or both than is given, and one just inside the true gap may be missed. The edges' error also passes into the formation energies of charged states, and of those with a shallow or localised carrier."], "on_the_method": {"known_error": "This sort of defect wasn't checked systematically, but donors' levels deeper than 0.1 eV were 0.4 eV from measured ones on average, and anion vacancies' 0.6 eV; formation energies were 0.5 eV off for Schottky and Frenkel pairs, nearly all in halides, and a like calculation of neutral oxygen vacancies was 0.8 eV off."}}, "run_times": {"this_property": ["Our DFT code, r²SCAN single point (68 atoms, 12 k-points): 10 s on 16 vCPUs (AMD EPYC).", "Our DFT code, HSE06 single point with band energies (68 atoms, 6 k-points, bands at 1 k-point): 4.4 min on 32 vCPUs (Intel Xeon).", "Our DFT code, r²SCAN single point with band energies (68 atoms, 3×3×3 k-mesh, bands at 4 k-points): 13 s on 16 vCPUs (AMD EPYC).", "Our DFT code, r²SCAN DFPT Γ-point phonons, permittivity and Born charges with their ground state (68 atoms, 12 k-points, further k-points of its own for the field's response): 5.4 min on 16 vCPUs (AMD EPYC).", "pydefect, finite-size charge corrections, 7 runs: 3 to 5 s each on 4 vCPUs (AMD EPYC), summing to 27 s.", "Its runs, timed or not, include those on the perfect crystal, and any on an element, but not those behind its hull of competing phases."]}}